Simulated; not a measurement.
{"formula": "LaAgNb2O7", "space_group": "I-4m2", "property": "spin–orbit splittings at the band edges", "method": {"name": "r²SCAN with spin–orbit coupling", "program": "dft", "known_error": "In our tests on 11 semiconductors with no atom heavier than tellurium, r²SCAN's split-off energies were typically 5% under the measured ones (in Carrier and Wei, arXiv:cond-mat/0403409), while its gaps are usually too narrow, and its spin splittings have had only one test against measurement (Sakano et al., arXiv:1205.3005)."}, "notes": ["The bands, and so the gap, were made self-consistent with spin–orbit coupling, with no atom moved.", "Coordinates of k are in the reciprocal axes of the conventional cell.", "The remaining notes are on the crystal's structure and ground state.", "r²SCAN puts Cu's and Ag's filled d levels too high, so such a compound's gap is typically 0.8 to 1.5 eV too narrow, and can close."], "caution": "Some of these results are doubtful; see the notes after them.", "structure": {"cell": {"a": 3.888, "c": 21.438}, "sites": [["Ag", "2a", 0, 0, 0], ["La", "2c", 0, 0.5, 0.25], ["Nb", "4f", 0, 0.5, 0.6441], ["O", "2d", 0, 0.5, 0.75], ["O", "4e", 0, 0, 0.1633], ["O", "4e", 0, 0, 0.3354], ["O", "4f", 0, 0.5, 0.5609]], "relaxed_in": "r²SCAN", "starting_structure": "a calculated one from the Materials Project"}, "values": {"r²SCAN_gap_without_the_coupling_eV": 1.51, "r²SCAN_gap_with_the_coupling_eV": 1.36, "valence_top_at": "near k = (0.03, 0.03, 0)", "conduction_bottom_at": "zone-boundary point k = (0, 0, 1)", "valence_spin_splitting_meV": 22, "valence_spin_splitting_coefficient_α_eV_Å": 0.17, "conduction_spin_splitting_meV": 0, "conduction_spin_splitting_coefficient_α_eV_Å": "under 0.05"}, "ground_state": {"method": "r²SCAN", "program": "dft", "energy_above_hull_meV_per_atom": 54, "magnetic_order": "none"}, "notes_on_the_results": {"notes": ["r²SCAN's gap with the coupling, 1.36 eV, is well under HSE06's with spin–orbit coupling, 2.47, which can make the spin splittings many times too large.", "Without the coupling, neither edge is a threefold level that lies clear of the other bands, so no split-off energy is given.", "Spins at the valence edge: the band's two branches lie 22 meV apart. The edge lies 0.064 Å⁻¹ from Γ, where time reversal makes them meet, and 6.3 meV higher than the band there. Near Γ they part by 2αk, with a linear coefficient α of 0.17 eV Å across [0 0 1] and next to nothing along it. The spins turn the opposite way to k as k goes round the point, in Dresselhaus's pattern. Their component along any one axis makes up at most 50% of their squared length, with each direction of k weighted by its splitting squared. Rashba's pattern makes up 0% of the spins' squared length, with the same weights.", "Spins at the conduction edge: the band's two branches lie within 1 meV of each other. Near the zone-boundary point k = (0, 0, 1) they have no splitting that is linear in k, or one with a coefficient under 0.05 eV Å."]}, "run_times": {"this_property": ["r²SCAN+SOC single point with band energies (11 atoms, 72 k-points, with a search for the band edges over many further k-points): 22 s on 16 vCPUs (AMD EPYC)."]}}